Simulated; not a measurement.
{"formula": "BaLaAuSeS2", "space_group": "Cmcm", "property": "effective masses", "method": {"name": "r²SCAN+rVV10 without spin–orbit coupling or phonons, as the bare bands' conductivity masses, averaged over each edge's carriers at 300 K", "program": "The DFT code and BoltzTraP2 26.3.1", "known_error": "In our tests against HSE06 with spin–orbit coupling, r²SCAN's mean masses were 8% off for the electrons of 12 semiconductors and 13% off for the holes of nine, which were mostly too light."}, "notes": ["A carrier's mass is the harmonic mean over directions.", "The distance to the next band is the least at one k-point, among the states within 0.1 eV of the edge.", "Spin–orbit coupling on its heavy atoms can change the masses markedly.", "Coordinates of k are in the reciprocal axes of the conventional cell.", "The remaining notes are on the crystal's structure and ground state.", "The gap in r²SCAN+rVV10 is typically 20 to 30% too narrow, by our tests."], "caution": "Some of these results are doubtful; see the notes after them.", "values": {"electron_mass_mₑ": 1.0, "electron_masses_by_direction_mₑ": {"along a": 0.59, "along c": 1.4, "along b": 2.1}, "electron_density_of_states_mass_mₑ": 1.6, "effective_density_of_conduction_states_at_300_K_per_cm3": 4.9e+19, "conduction_bottom_at": "near k = (0, 0.67, 0)", "distance_to_the_next_conduction_band_eV": 0.03, "hole_mass_mₑ": 0.99, "hole_masses_by_direction_mₑ": {"along a": 0.51, "along c": 1.3, "along b": 3.8}, "hole_density_of_states_mass_mₑ": 1.2, "effective_density_of_valence_states_at_300_K_per_cm3": 3.2e+19, "valence_top_at": "Γ", "distance_to_the_next_valence_band_eV": 0.03}, "structure": {"cell": {"a": 4.231, "b": 13.939, "c": 10.941}, "sites": [["Ba", "4c", 0, 0.2414, 0.25], ["La", "4a", 0, 0, 0], ["Au", "4c", 0, 0.5334, 0.25], ["Se", "4c", 0, 0.9139, 0.25], ["S", "8f", 0, 0.3636, 0.5637]], "relaxed_in": "r²SCAN+rVV10", "starting_structure": "a calculated one from the Open Quantum Materials Database"}, "ground_state": {"method": "r²SCAN+rVV10", "program": "dft", "energy_above_hull_meV_per_atom": 44, "magnetic_order": "none"}, "notes_on_the_results": {"notes": ["HSE06 puts the conduction bottom at zone-boundary point k = (0, 1, 0), so the electrons' masses may differ from these."]}, "run_times": {"this_property": ["r²SCAN+rVV10 single point with band energies, 6 runs (12 atoms, 48 k-points): from 11 s (bands at 42 k-points) to 22 s (bands at 320 k-points) on 16 vCPUs (AMD EPYC), summing to 1.7 min.", "r²SCAN+rVV10 single point with band energies (12 atoms, 48 k-points, bands at 1 k-point): 11 s on 4 vCPUs (AMD EPYC).", "BoltzTraP2, band interpolation and Boltzmann transport (12 atoms, 7 bands, 464 irreducible k-points): 14 s on 4 vCPUs (AMD EPYC).", "Together these used 29 vCPU-minutes."]}}